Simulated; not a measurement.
{"formula": "In3AsP2", "space_group": "Cc", "property": "band gap", "method": {"name": "HSE06, without phonons or spin–orbit coupling, but for the values that name the coupling", "program": "dft", "known_error": "In our tests on 150 semiconductors to which it gave 1 to 4 eV, HSE06 missed the measured gap by 0.3 eV on average, and was up to about 1 eV too narrow in ionic ones."}, "notes": ["In our tests on 16 gaps under 4 eV, HSE06 with the coupling was 0.2 eV narrower than measured on average, and it can be 1 eV narrower in an ionic crystal."], "values": {"band_gap_eV": 1.07, "gap_type": "direct", "valence_top_at": "Γ", "conduction_bottom_at": "Γ", "least_direct_gap_eV": 1.07, "band_gap_with_spin_orbit_eV": 1.01}, "structure": {"cell": {"a": 7.286, "b": 12.624, "c": 7.284, "beta": 109.45}, "sites": [["In", "4a", 0, 0.083, 0], ["In", "4a", 0.0097, 0.2459, 0.5008], ["In", "4a", 0.0118, 0.4124, 0.0086], ["As", "4a", 0.3821, 0.0842, 0.1275], ["P", "4a", 0.3819, 0.2517, 0.6285], ["P", "4a", 0.3825, 0.417, 0.1282]], "relaxed_in": "r²SCAN+rVV10", "starting_structure": "a calculated one from the Alexandria database"}, "ground_state": {"method": "r²SCAN+rVV10", "program": "dft", "energy_above_hull_meV_per_atom": 2, "band_gap_eV": 0.74, "magnetic_order": "none"}, "notes_on_the_results": {"notes": ["The gap with spin–orbit coupling is HSE06's, less the 0.06 eV that the coupling takes from the gap in r²SCAN on this structure."]}, "run_times": {"this_property": ["HSE06 single point (12 atoms, 60 k-points): 45 s on 16 vCPUs (AMD EPYC).", "r²SCAN single point, 2 runs (12 atoms): 7 s (36 k-points) and 27 s (5×5×5 k-mesh) on 4 vCPUs.", "r²SCAN single point with band energies (12 atoms, 80 k-points, bands at 129 k-points): 39 s on 4 vCPUs (AMD EPYC 9R45).", "r²SCAN single point with band energies (12 atoms, 80 k-points, bands at 5 k-points): 8 s on 16 vCPUs (Intel Xeon).", "r²SCAN+SOC single point with band energies (12 atoms, 60 k-points, with a search for the band edges over many further k-points): 57 s on 16 vCPUs (AMD EPYC).", "Together these used 34 vCPU-minutes.", "Of these, the runs added for a study of the band edges with spin–orbit coupling (methods run: r²SCAN, r²SCAN+SOC) used 22 vCPU-minutes.", "A calculation may also rest on runs that weren't added for it."]}}